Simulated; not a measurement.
{"formula": "K2ThSeS2", "space_group": "C2/m", "property": "point defect", "of": {"defect": "Th vacancy"}, "method": {"name": "HSE06 supercell at one k-point, with the atoms held where r²SCAN+rVV10 left them after a search in PBEsol, and corrected for its size", "program": "VASP 6.6.1, with our DFT code for the band gap and the permittivities, and pydefect 0.10.1 for the correction", "known_error": "This sort of defect wasn't checked systematically, but donors' levels deeper than 0.1 eV were 0.3 eV from measured ones on average, and anion vacancies' 0.5 eV; it binds localised holes less deeply than our study in r²SCAN, by up to 2 eV in the widest gaps."}, "notes": ["Charges from +4 to −4 were calculated, in a supercell of 48 atoms whose images lie 11.7 Å apart. There, at one mean-value k-point, away from Γ, VASP relaxed 68 defect structures with PBEsol, and then, with r²SCAN+rVV10, the best at each charge that the defect held. A relaxation stops, often at its first step in the second functional, once it is predicted to gain under 4 meV more in the first or 8 meV in the second, and that gain is counted. One that runs out of steps may have up to 50 meV left. The size correction (after Kumagai and Oba) uses a static permittivity of 7.9 to 12.6 by axis.", "The remaining notes are on the crystal's structure and ground state.", "The gap in r²SCAN+rVV10 is typically 20 to 30% too narrow, by our tests."], "caution": "Some of these results are doubtful; see the notes after them.", "values": {"host_band_gap_eV": 3.66, "stable_charges": null, "transition_levels": [{"charges": "+4/+2", "above_valence_band_eV": null, "below_conduction_band_eV": null}, {"charges": "+2/0", "above_valence_band_eV": null, "below_conduction_band_eV": null}, {"charges": "0/-2", "above_valence_band_eV": null, "below_conduction_band_eV": null}, {"charges": "-2/-4", "above_valence_band_eV": 2.19, "below_conduction_band_eV": 1.47}]}, "structure": {"cell": {"a": 7.461, "b": 12.997, "c": 7.827, "beta": 109.2}, "sites": [["K", "2a", 0, 0, 0], ["K", "2d", 0, 0.5, 0.5], ["K", "4g", 0, 0.3378, 0], ["Th", "4h", 0, 0.1721, 0.5], ["Se", "4i", 0.2124, 0, 0.7196], ["S", "8j", 0.2424, 0.1845, 0.291]], "relaxed_in": "r²SCAN+rVV10", "starting_structure": "a calculated one, made by putting other elements into a structure from the Materials Project or the Crystallography Open Database and relaxing it with the learned potential PET-OMat"}, "ground_state": {"method": "r²SCAN+rVV10", "program": "our DFT code", "energy_above_hull_meV_per_atom": 6, "magnetic_order": "none"}, "notes_on_the_results": {"notes": ["VASP then ran HSE06 on nine of the defect's structures and on the perfect cell, with the atoms held. Those are the states that were stable in r²SCAN or might become so, and the hybrid hasn't tested any other charge. The valence-band top is the perfect cell's highest level, moved by r²SCAN's step from its k-point to the true top, and the gap of 3.7 eV is HSE06's by our DFT code. These values leave out spin–orbit coupling, which narrows the ground state's gap by 0.06 eV.", "As the Fermi level rises through the gap, the defect's charge seems to go from +4 to +2, then 0, then −2, then −4. (+4/+2) isn't settled, and came out 0.44 eV above the valence-band top and 3.22 eV below the conduction-band bottom. It takes more than one electron at once (negative U), and there the charge +3 lies 0.11 eV higher. (+2/0) isn't settled, and came out 1.25 eV above the valence-band top and 2.41 eV below the conduction-band bottom. It takes more than one electron at once (negative U), and there the charge +1 lies 0.18 eV higher. (0/−2) isn't settled: at a charge of −1, its hole might trap itself in so polar a crystal, and no distortion that would trap it was calculated. Whatever that state's energy, the charges 0 and −2 cross 1.87 eV above the valence-band top and 1.80 eV below the conduction-band bottom. The charge of 0 may not be stable at all, since the state at a charge of −1 may lie lower. (−2/−4) lies 2.19 eV above the valence-band top and 1.47 eV below the conduction-band bottom. It takes more than one electron at once (negative U), and there the charge −3 lies 0.27 eV higher.", "Counting from the valence-band top, the study from r²SCAN+rVV10's energies, in the same gap, has (+4/+2) at 0.19 eV; (+2/0) at 1.21 eV; (0/−3) unsettled at 1.81 eV; (−3/−4) at 2.28 eV. That study's energy at a charge of −3 isn't plain r²SCAN's, whose self-interaction tends to spread a carrier. The trapped hole's energy is taken from its orbital, as calculated in the same structure without that carrier.", "At a charge of −4, its 4 nearest S (at first 2.79 to 2.81 Å away) move about 0.4 Å outwards, and its 2 nearest Se (at first 2.95 Å away) move about 0.3 Å outwards. At a charge of −2, its 4 nearest S (at first 2.79 to 2.81 Å away) move about 0.4 Å outwards, and its 2 nearest Se (at first 2.95 Å away) move about 0.55 Å inwards, and two Se have formed a bond of 2.38 Å. At a charge of 0, one Se atom nearby moves 2.7 Å, into the empty site, and then has 2 S at 2.33 Å. At a charge of +2, one Se atom nearby moves 3.3 Å, into the empty site, and then has 4 S at 2.26 to 2.70 Å and 1 Se at 2.90 Å. At a charge of +4, one Se atom nearby moves 3.4 Å, into the empty site, and then has 2 S at 2.18 to 2.23 Å and 1 Se at 2.45 Å, and 6 atoms have between them formed 1 S–S bond of 2.10 Å, 2 S–Se bonds of 2.18 to 2.23 Å and 1 Se–Se bond of 2.45 Å.", "With self-interaction taken out, the study in r²SCAN traps a hole 2.28 eV from the valence-band top, at a charge of −3. Methods can differ by half an eV or more on such a carrier, even on one structure.", "At a charge of −2 or above, the vacancy's holes can bond the anions around it in many ways. So further starting structures brought those anions together, or moved one towards the empty site. The most promising new structures, if any, were also relaxed in r²SCAN+rVV10, and count where it finds them clearly lower. A still lower one isn't ruled out. Much of the conduction-band bottom lies on Th, whose 5f levels r²SCAN+rVV10 misplaces, so the defect's levels are less sure than usual.", "At a charge of +2 and +4 it has in effect become Se on Th's site beside a vacancy of Se. No barrier to that change was calculated, so a plain vacancy may persist, with other levels. Only the nearest neighbours are listed, so longer bonds may be left out.", "HSE06 often makes so wide a gap too narrow, by a few tenths of an eV or, in the widest, by over 2 eV, so levels may lie further from one edge or both than is given, and one just inside the true gap may be missed."]}, "run_times": {"this_property": ["Our DFT code, r²SCAN single point, 2 runs (12 atoms): 9 s (3×3×3 k-mesh) and 28 s (108 k-points) on 4 vCPUs (Intel Xeon).", "Our DFT code, r²SCAN single point with band energies (12 atoms, 3×3×3 k-mesh, bands at 69 k-points): 14 s on 16 vCPUs (Intel Xeon).", "Our DFT code, r²SCAN single point with band energies, 2 runs (12 atoms): 16 s (3×3×3 k-mesh, bands at 10 k-points) and 23 s (4×4×4 k-mesh, bands at 4 k-points) on 4 vCPUs (Intel Xeon).", "Our DFT code, HSE06 single point with band energies (12 atoms, 20 k-points, bands at 1 k-point): 59 s on 16 vCPUs (Intel Xeon).", "Our DFT code, r²SCAN DFPT Γ-point phonons, permittivity and Born charges with their ground state (12 atoms, 3×3×3 k-mesh, further k-points of its own for the field's response): 19 s on 16 vCPUs (AMD EPYC).", "pydefect, finite-size charge corrections, 84 runs: 2 to 6 s each on 4 vCPUs, summing to 4.2 min.", "Its runs, timed or not, include those on the perfect crystal, and the semilocal search for the defect's structures."]}}